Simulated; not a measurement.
{"formula": "C6H7BrO3", "space_group": "P2_12_12_1", "property": "electric field gradients and quadrupole couplings", "method": {"name": "r²SCAN+rVV10", "program": "dft", "known_error": "In our tests on 74 crystals, 83 quadrupole couplings of various elements lay typically 10% from the measured ones, and within 25% four times in five, though small ones can be far off."}, "notes": ["The gradients are for atoms at rest. Vzz is the tensor's principal value of largest size. A coupling is the size of eQVzz/h, for the isotope's tabulated quadrupole moment Q (Stone, IAEA, INDC(NDS)-0833, 2021). A site's number counts its element's sites in the structure's order.", "Our tests had no ²H. Where water or a CH₃, NH₃ or NH₄ group turns, a measured coupling is an average, and can be far smaller.", "The remaining notes are on the crystal's structure and ground state.", "In a crystal of molecules, the gap in r²SCAN+rVV10 was typically 35 to 45% narrower than by G₀W₀ in our tests."], "caution": "Some of these results are doubtful; see the notes after them.", "values": {"sites": {"C1": {"Vzz_1e21_V_per_m2": 2.45, "asymmetry": 0.41}, "C2": {"Vzz_1e21_V_per_m2": -3.44, "asymmetry": 0.82}, "C3": {"Vzz_1e21_V_per_m2": 3.51, "asymmetry": 0.15}, "C4": {"Vzz_1e21_V_per_m2": 3.56, "asymmetry": 0.29}, "C5": {"Vzz_1e21_V_per_m2": 3.72, "asymmetry": 0.18}, "C6": {"Vzz_1e21_V_per_m2": 3.19, "asymmetry": 0.49}, "H1": {"Vzz_1e21_V_per_m2": 2.76, "asymmetry": 0.06, "isotope": "2H", "quadrupole_coupling_size_MHz": 0.191, "highest_NQR_line_MHz": 0.146}, "H2": {"Vzz_1e21_V_per_m2": 2.99, "asymmetry": 0.18, "isotope": "2H", "quadrupole_coupling_size_MHz": 0.206, "highest_NQR_line_MHz": 0.164}, "H3": {"Vzz_1e21_V_per_m2": 2.69, "asymmetry": 0.08, "isotope": "2H", "quadrupole_coupling_size_MHz": 0.186, "highest_NQR_line_MHz": 0.143}, "H4": {"Vzz_1e21_V_per_m2": 2.55, "asymmetry": 0.04, "isotope": "2H", "quadrupole_coupling_size_MHz": 0.176, "highest_NQR_line_MHz": 0.134}, "H5": {"Vzz_1e21_V_per_m2": 2.81, "asymmetry": 0.07, "isotope": "2H", "quadrupole_coupling_size_MHz": 0.194, "highest_NQR_line_MHz": 0.149}, "H6": {"Vzz_1e21_V_per_m2": 2.57, "asymmetry": 0.04, "isotope": "2H", "quadrupole_coupling_size_MHz": 0.178, "highest_NQR_line_MHz": 0.135}, "H7": {"Vzz_1e21_V_per_m2": 2.89, "asymmetry": 0.18, "isotope": "2H", "quadrupole_coupling_size_MHz": 0.2, "highest_NQR_line_MHz": 0.159}, "O1": {"Vzz_1e21_V_per_m2": 15.5, "asymmetry": 0.97, "isotope": "17O", "quadrupole_coupling_size_MHz": 9.6, "highest_NQR_line_MHz": 2.55}, "O2": {"Vzz_1e21_V_per_m2": -21.0, "asymmetry": 0.28, "isotope": "17O", "quadrupole_coupling_size_MHz": 13.0, "highest_NQR_line_MHz": 3.84}, "O3": {"Vzz_1e21_V_per_m2": -16.1, "asymmetry": 0.99, "isotope": "17O", "quadrupole_coupling_size_MHz": 9.97, "highest_NQR_line_MHz": 2.64}, "Br": {"Vzz_1e21_V_per_m2": 73.3, "asymmetry": 0.12, "Vzz_axis": "towards a neighbouring C", "isotope": "79Br", "quadrupole_coupling_size_MHz": 547, "highest_NQR_line_MHz": 274}}}, "structure": {"cell": {"a": 6.341, "b": 8.372, "c": 12.366}, "sites": [["C", "4a", 0.0235, 0.1794, 0.1755], ["C", "4a", 0.0422, 0.5949, 0.4089], ["C", "4a", 0.1025, 0.4437, 0.8282], ["C", "4a", 0.1147, 0.7229, 0.2307], ["C", "4a", 0.1725, 0.3553, 0.7331], ["C", "4a", 0.2374, 0.4643, 0.9278], ["H", "4a", 0.0653, 0.9589, 0.6573], ["H", "4a", 0.0922, 0.2513, 0.3917], ["H", "4a", 0.0552, 0.3065, 0.6779], ["H", "4a", 0.1363, 0.8533, 0.23], ["H", "4a", 0.1842, 0.2231, 0.1806], ["H", "4a", 0.1672, 0.3969, 0.9949], ["H", "4a", 0.1613, 0.6483, 0.0226], ["O", "4a", 0.0158, 0.6733, 0.132], ["O", "4a", 0.1795, 0.5268, 0.7352], ["O", "4a", 0.2369, 0.6296, 0.9536], ["Br", "4a", 0.1533, 0.0412, 0.9791]], "relaxed_in": "r²SCAN+rVV10", "starting_structure": "a measured one from the Crystallography Open Database"}, "ground_state": {"method": "r²SCAN+rVV10", "program": "dft", "energy_above_hull_meV_per_atom": 347, "magnetic_order": "none"}, "notes_on_the_results": {"notes": ["Among the atoms of Br, Vzz lies along 4 different directions.", "By Löwdin's projections, Br's p orbital along the axis of Vzz holds 1.21 electrons, and the two across it 1.94 each on average. These counts move charge from anions to cations, so they compare only between sites with like neighbours, and to about 0.03 electron. In our tests such counts followed large changes of a gradient, but not always those of about 10%.", "Where the asymmetry is near 1, Vzz's sign and axis say little.", "The remaining notes are on the crystal's structure and ground state.", "Its volume ends 5% smaller than in the measured structure from which it began. The calculation leaves out thermal and zero-point expansion."]}, "run_times": {"this_property": ["r²SCAN+rVV10 single point with electric field gradients (68 atoms, 72 k-points): 39 s on 16 vCPUs (Intel Xeon).", "r²SCAN+rVV10 single point (68 atoms, 72 k-points): 57 s on 16 vCPUs (Intel Xeon).", "Together these used 26 vCPU-minutes."]}}